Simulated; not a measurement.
{"formula": "AgPbUS4", "space_group": "Imma", "property": "effective masses", "method": {"name": "r²SCAN+rVV10 without spin–orbit coupling or phonons, as the bare bands' conductivity masses, averaged over each edge's carriers at 300 K", "program": "The DFT code and BoltzTraP2 26.3.1"}, "notes": ["A carrier's mass is the harmonic mean over directions.", "The distance to the next band is the least at one k-point, among the states within 0.1 eV of the edge.", "The masses are averaged over magnetic domains.", "The moments are held in their order, which a real crystal may have lost at 300 K. Another order, even of nearly the same energy, can halve or double a heavy mass.", "In reality an actinide's 5f bands are much changed by spin–orbit coupling and by correlation, which are left out, so the figures for any edge that is made of them are only a rough guide.", "The remaining notes are on the crystal's structure and ground state.", "A partly filled 5f shell has several states in r²SCAN, and a calculation can end in one that is up to 0.1 eV per atom above the lowest, with another gap and another ranking of the magnetic orders.", "The ground state's moments on uranium are the spins alone, without the orbital moments that spin–orbit coupling brings. The real moments on uranium, and their order, may be quite different, or they may vanish.", "r²SCAN puts the filled 5f levels of uranium too high and the empty ones too low, so the real gap may be much wider than r²SCAN's.", "The ground state's band edges weren't searched for again with spin–orbit coupling, so its gap with that may be too wide. The ground state's two gaps alone don't show whether spin–orbit coupling has inverted the bands.", "With spin–orbit coupling a gap in r²SCAN+rVV10 is usually too narrow, unless the bands are inverted, so it needn't be nearer the real one than the gap without.", "r²SCAN+rVV10 can choose the wrong magnetic order, or give one to a crystal that really has none."], "caution": "Some of these results are doubtful; see the notes after them.", "values": {"electron_mass_mₑ": 8.8, "electron_masses_by_direction_mₑ": {"along b": 6.4, "along c": 9.0, "along a": 14}, "electron_density_of_states_mass_mₑ": 7.4, "effective_density_of_conduction_states_at_300_K_per_cm3": 5e+20, "distance_to_the_next_conduction_band_of_its_spin_eV": 0.0, "hole_mass_mₑ": 0.97, "hole_masses_by_direction_mₑ": {"along a": 0.81, "along b": 0.92, "along c": 1.3}, "hole_density_of_states_mass_mₑ": 1.0, "effective_density_of_valence_states_at_300_K_per_cm3": 2.6e+19, "distance_to_the_next_valence_band_of_its_spin_eV": 0.0}, "structure": {"cell": {"a": 8.341, "b": 9.083, "c": 8.908}, "sites": [["Ag", "4a", 0, 0, 0], ["Pb", "4e", 0, 0.25, 0.6858], ["U", "4c", 0.25, 0.25, 0.25], ["S", "8h", 0, 0.067, 0.288], ["S", "8i", 0.2056, 0.25, 0.9659]], "relaxed_in": "r²SCAN+rVV10", "starting_structure": "a calculated one from the Alexandria database"}, "ground_state": {"method": "r²SCAN+rVV10", "program": "dft", "energy_above_hull_meV_per_atom": 60, "magnetic_order": "antiferromagnetic"}, "notes_on_the_results": {"notes": ["The gap of these bands, 0.38 eV, is well under HSE06's, 1.18, so their edges may be other states than the real ones, or have other shapes.", "The magnetic cell is twice as large as the crystal's primitive cell. That folds the bands, so the next band can be the same one, brought from another wavevector."], "on_the_method": {"known_error": "We have no test on magnets or on bands as narrow as its electrons', whose masses depend strongly on the functional, and whose real carriers often hop as small polarons."}}, "run_times": {"this_property": ["r²SCAN+rVV10 single point with band energies, 9 runs (28 atoms, 128 k-points, spin-polarised): from 80 s (bands at 30 k-points) to 6.3 min (bands at 160 k-points) on 16 vCPUs (Intel Xeon), summing to 32 min.", "BoltzTraP2, band interpolation and Boltzmann transport (28 atoms, 18 bands, 495 irreducible k-points): 17 s on 4 vCPUs (Intel Xeon).", "Together these used 8.6 vCPU-hours."]}}